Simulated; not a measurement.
{"formula": "Rb2RhF6", "space_group": "P-3m1", "property": "orbital make-up of the electronic states", "method": {"name": "r²SCAN, with Löwdin's projections of the states", "program": "our DFT code", "known_error": "In our tests on 61 crystals, our DFT code and VASP agreed within 0.05 eV on a centre and 1 point on a share nine times in ten, but another choice of orbitals often changes a share by 10 to 60% of itself, and typically moves a centre by 0.1 eV, or by 0.3 for an early metal's d and 0.7 for a metal's p."}, "notes": ["Our DFT code projects the states on free atoms' orbitals, made orthogonal by Löwdin's method, and our own script averages over energy, so counts and shares are approximate.", "A shell's centre is the mean energy of the middle 80% of its filled states, over all its element's atoms, and its marks are the means around their 10% and 90% points. Its count includes its share of the bonds, so a formally empty shell has one too.", "What a shell has below the lowest energy that is counted, as in the 2s bands of N, O and F, is left out, so its count can be short.", "Energies are from the valence-band top, and states are counted down to −12 eV, or −17 for Rb 4p. A shell may have gaps between its marks, so its centre is a mean and needn't be a level. Weight in a distant band can pull a mark far out, and the centre too.", "The shares of the highest filled and the lowest empty state are means over any states that are degenerate with them. Those within 0.3 eV can differ, since a flatter band nearby can outweigh that state.", "The rest of the states lies in shells that aren't named, such as most elements' outer s, or in no orbital, as between the atoms. Most metals' empty p shells aren't projected on, so their neighbours' counts and shares take in part of that weight.", "These states are calculated without spin–orbit coupling, which would split Rb 4p.", "The remaining notes are on the crystal's structure and ground state.", "r²SCAN can choose the wrong magnetic order, or give one to a crystal that really has none."], "caution": "The crystal's structure or ground state is in some doubt; see the notes after the results.", "structure": {"cell": {"a": 5.913, "c": 4.778}, "sites": [["Rb", "2d", "1/3", "2/3", 0.2899], ["Rh", "1a", 0, 0, 0], ["F", "6i", 0.1562, 0.8438, 0.7771]], "relaxed_in": "r²SCAN", "starting_structure": "a calculated one from the Materials Project"}, "values": {"filled_shells": {"Rb 4p": {"electrons_per_atom": 6.0, "centre_eV": -8.5, "lower_mark_eV": -8.7, "upper_mark_eV": -8.0}, "Rh 4d": {"electrons_per_atom": 6.6, "centre_eV": -3.32, "lower_mark_eV": -6.1, "upper_mark_eV": -0.1}, "F 2p": {"electrons_per_atom": 5.6, "centre_eV": -3.5, "lower_mark_eV": -5.6, "upper_mark_eV": -2.0}}, "shares_within_0.3_eV_of_the_valence_band_top_percent": {"Rh 4d": 61, "F 2p": 37, "the rest": 2}, "shares_within_0.3_eV_of_the_conduction_band_bottom_percent": {"Rh 4d": 68, "F 2p": 31, "the rest": 2}, "shares_of_the_highest_filled_state_percent": {"Rh 4d": 60, "F 2p": 39, "the rest": 1}, "shares_of_the_lowest_empty_state_percent": {"Rh 4d": 69, "F 2p": 29, "the rest": 2}}, "ground_state": {"method": "r²SCAN", "program": "our DFT code", "energy_above_hull_meV_per_atom": 0, "magnetic_order": "antiferromagnetic"}, "notes_on_the_results": {"notes": ["The highest energy at which Rb 4p holds most of the states is −8.28 eV, and the next band begins 2.05 eV above that.", "The remaining notes are on the crystal's structure and ground state.", "Learned potentials relaxed some other structures of this formula and put them higher, and DFT didn't calculate them, so one may still be lower.", "Without a U, the gap in r²SCAN of a compound with moments on an open d shell can be several times too narrow.", "The ground state leaves out spin–orbit coupling, which is strong on Rh, and can change or remove the moments, and with them the order and any gap."]}, "run_times": {"this_property": ["Our DFT code, r²SCAN single point with density of states (18 atoms, 108 k-points, 726-point k-mesh for the density of states, spin-polarised): 20 s on 16 vCPUs (AMD EPYC)."]}}